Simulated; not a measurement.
{"material": "amorphous SiO₂/largely crystalline HfO₂ with an oxide layer of 50% Ac and 50% Ge", "family": "dipole layers between amorphous silica and largely crystalline hafnia", "design": {"dopant": "Ge", "codopant": "Ac", "share": 50}, "added_cations_1e14_per_cm2": {"Ac": 3.63, "Ge": 3.63}, "method": "Learned potentials made this structure. NEP89 quenched the two films, and PET-MAD relaxed them, and then, with every mass set to 25 u, melted the middle of the stack at 5000 K, held it at 3200 K for 4.5 ps, cooled it to 1400 K in 9 ps and then to 100 K, and relaxed it. r²SCAN at 500 eV (PAW, Γ point, dipole correction) then relaxed it for up to 12 steps, towards 0.12 eV/Å. Atoms tagged 0 stayed where the potentials put them, and those tagged 2 moved as one body. The undoped stacks' and crystalline oxides' values were calculated beforehand in the DFT code, with the same PAW files. A threshold shift is the vacuum step of a blank, which is the same stack with a layer of HfO₂, less this stack's.", "check_against_measurements": "This method missed its check: for six elements, differences between mean shifts were 0.32 V off, where 0.25 was allowed and predicting no change gives 0.44. That supports a large change's direction, and not its size. The other quantities are unchecked. No measured shift was compared for Ac. No measured shift was compared for Ge.", "limits": "There is no silicon channel, gate metal or fixed charge, and the layer was put at the interface by hand. The potentials have no explicit long-range electrostatics. PET-MAD's energies favour large dipoles more than r²SCAN's do, so it probably exaggerates differences between layers. The slab's free faces can set its gap. The melt's height is fixed by an assumed volume for each oxide, which the added thickness mostly repeats.", "note": "This is one small glass. Its step scatters from glass to glass by 0.6 to 1.2 V, depending on the layer, so only the mean of many is a prediction. A state's shares are as the DFT code divides it among the atoms, and another division would give other shares.", "zero_of_the_shifts": "The blank only adds HfO₂ to HfO₂, which should shift nothing, yet its vacuum step lies 0.26 ± 0.05 V from that of the stack with no layer, for an unknown cause. So the zero of these shifts is unsure by about that much, and those from the blank were mostly more negative than the measured ones.", "threshold_shift_of_all_cells_V": {"mean": -0.442, "standard_error": 0.082, "cells": 124, "mean_from_the_stack_with_no_layer": -0.177}, "r2SCAN": {"vacuum_step_hafnia_less_silica_eV": -1.262, "slab_gap_eV": 4.222, "highest_filled_state_shares": {"O": 0.95, "Si": 0.0, "Hf": 0.05, "Ac": 0.0, "Ge": 0.0}, "lowest_empty_state_shares": {"O": 0.63, "Si": 0.02, "Hf": 0.07, "Ac": 0.06, "Ge": 0.21}, "threshold_shift_V": 0.091, "largest_force_left_eV_per_angstrom": 0.116, "dopants": {"Ac": {"effective_coordination_number": 5.61, "oxygen_bond_angstrom": 2.53, "share_of_its_oxygens_on_Si": 0.23, "share_of_its_oxygens_on_Hf": 0.59}, "Ge": {"effective_coordination_number": 4.01, "oxygen_bond_angstrom": 1.774, "share_of_its_oxygens_on_Si": 0.17, "share_of_its_oxygens_on_Hf": 0.33}}, "Si_O_Si_bridges": 45, "oxygens_on_one_Si": 6, "O_O_bonds": 0}, "structure_from_the_learned_potentials": {"cell_angstrom": [10.5, 10.5, 29.0], "elements": "O O O O O Si Si O O O O O O O Si O O Si O O O Si Si Si Si O O Si O O O Si O Si O O O O O O O Si O O O Si O Si O O Si Si O O Si O Si O O Si Si O O O Si O Si O O Si O Si Hf Hf Hf Hf Hf O O O O Hf O O Hf O Hf Hf Hf O O O O Hf O Hf O O O O O O O O O O O O O O O Hf Hf O Hf O Hf O O O Hf O Hf O O O O Hf O Hf O Hf Hf Hf O O O O O O O O O Hf Ac Ac O O O O O O O Ge O O O O Ge O Ac Ge Ac O Ge O", "tags": "1110111100111110000111101000101100000110110110000100000100101100011000012121212121222121221112221112222122112112122122121111221111112122122122111111111111111111111111", "positions_angstrom": [[5.146, 2.171, 14.689], [2.544, 8.039, 12.562], [2.346, 4.597, 9.685], [6.349, 4.383, 5.493], [7.06, 8.875, 9.15], [3.167, 7.066, 11.444], [2.067, 4.256, 11.235], [4.768, 7.125, 11.186], [3.03, 7.819, 5.845], [0.044, 4.913, 8.223], [10.139, 0.268, 9.729], [8.325, 3.748, 11.788], [8.366, 9.61, 11.625], [6.094, 4.903, 11.203], [2.323, 8.805, 13.953], [4.617, 9.996, 6.014], [5.6, 1.878, 5.499], [1.66, 4.864, 8.28], [2.139, 3.711, 7.247], [2.433, 7.719, 10.137], [7.466, 7.213, 11.12], [6.835, 3.462, 11.181], [2.5, 9.028, 9.182], [7.954, 4.515, 5.757], [6.134, 6.417, 10.617], [3.749, 8.804, 8.194], [10.024, 2.492, 7.179], [2.183, 3.877, 5.626], [6.614, 2.893, 9.661], [4.959, 3.397, 7.572], [0.822, 8.466, 14.569], [9.84, 3.49, 12.318], [3.728, 3.622, 5.197], [8.817, 10.15, 5.893], [9.662, 0.844, 5.162], [1.021, 2.878, 5.031], [1.15, 9.013, 8.192], [10.116, 3.59, 13.867], [6.235, 6.438, 8.986], [2.187, 6.271, 7.684], [0.468, 4.362, 11.518], [2.71, 1.62, 10.23], [5.723, 0.973, 7.972], [9.525, 8.372, 9.618], [2.608, 10.45, 10.106], [6.803, 7.678, 8.044], [1.872, 5.429, 5.218], [10.202, 9.527, 8.676], [5.679, 7.827, 6.875], [2.592, 2.693, 11.553], [5.149, 3.364, 5.945], [10.038, 2.383, 5.551], [9.385, 9.998, 7.394], [8.171, 4.303, 7.373], [5.798, 0.552, 6.39], [4.102, 2.059, 9.628], [9.48, 3.697, 8.121], [8.848, 3.365, 5.011], [10.207, 1.929, 11.69], [4.233, 8.568, 6.68], [8.093, 8.58, 10.438], [9.306, 2.904, 9.509], [7.244, 10.468, 6.01], [8.555, 5.945, 5.241], [9.135, 7.288, 5.96], [1.339, 2.111, 9.487], [5.397, 2.357, 8.727], [8.223, 7.359, 7.319], [0.26, 7.228, 6.138], [1.817, 6.752, 6.173], [8.934, 8.699, 5.158], [10.355, 1.808, 10.039], [0.93, 1.329, 23.553], [5.287, 4.774, 19.808], [3.525, 3.079, 22.468], [10.28, 8.465, 19.859], [8.773, 6.579, 22.445], [6.348, 3.051, 20.105], [2.408, 4.828, 22.172], [9.666, 6.709, 16.171], [7.653, 4.83, 22.16], [2.484, 3.085, 18.665], [4.896, 3.083, 23.941], [7.338, 10.073, 23.978], [6.19, 1.327, 23.564], [1.884, 6.613, 16.585], [3.526, 6.581, 22.465], [7.746, 3.029, 18.484], [8.771, 10.079, 22.444], [2.082, 3.076, 23.989], [9.201, 4.573, 18.172], [1.423, 8.084, 18.712], [6.302, 6.544, 19.893], [6.19, 4.829, 23.561], [10.14, 3.078, 23.92], [0.934, 4.826, 23.555], [3.8, 3.063, 20.318], [1.006, 10.114, 20.192], [8.362, 2.92, 16.371], [4.935, 1.335, 21.983], [4.935, 8.329, 21.981], [7.339, 6.579, 23.976], [2.08, 6.579, 23.982], [3.806, 9.971, 20.216], [7.654, 8.328, 22.157], [10.182, 1.332, 21.963], [9.099, 1.318, 18.318], [8.972, 3.053, 20.277], [10.183, 8.333, 21.965], [6.325, 10.154, 20.163], [3.746, 1.364, 18.336], [6.192, 8.326, 23.56], [0.545, 8.048, 16.568], [7.338, 3.08, 23.978], [0.934, 8.33, 23.552], [3.708, 6.674, 20.27], [3.523, 10.082, 22.464], [4.894, 10.082, 23.936], [3.546, 8.177, 14.821], [2.079, 10.079, 23.985], [2.429, 10.183, 18.753], [5.979, 8.036, 15.797], [5.186, 1.364, 19.841], [6.683, 8.592, 18.313], [10.141, 6.58, 23.919], [4.894, 6.58, 23.941], [1.31, 5.074, 18.753], [5.331, 8.304, 19.864], [2.086, 3.261, 16.653], [2.748, 6.412, 18.443], [1.012, 3.04, 20.099], [10.225, 4.697, 19.887], [8.771, 3.08, 22.445], [10.398, 1.343, 19.85], [2.407, 1.331, 22.17], [10.182, 4.827, 21.967], [9.476, 8.765, 18.0], [2.409, 8.332, 22.171], [4.933, 4.834, 21.982], [8.978, 10.06, 20.285], [10.138, 10.085, 23.918], [7.654, 1.328, 22.166], [1.302, 1.288, 18.337], [7.742, 10.238, 18.611], [10.053, 10.319, 13.073], [0.107, 4.462, 16.035], [3.862, 4.734, 18.334], [4.158, 7.971, 18.01], [2.433, 9.566, 16.766], [2.238, 10.403, 13.717], [2.792, 5.535, 11.929], [10.274, 0.781, 15.301], [6.137, 2.295, 12.074], [4.105, 8.668, 16.387], [4.882, 10.282, 16.265], [6.535, 1.342, 18.248], [8.076, 1.491, 13.959], [6.162, 10.235, 13.748], [6.34, 9.702, 15.404], [6.502, 4.569, 18.093], [7.6, 6.606, 17.53], [8.704, 1.394, 15.66], [3.074, 1.415, 15.486], [9.428, 6.611, 20.178], [6.313, 1.533, 13.622], [7.779, 10.373, 16.223]]}, "structure_after_r2SCAN": {"cell_angstrom": [10.5, 10.5, 29.0], "elements": "O O O O O Si Si O O O O O O O Si O O Si O O O Si Si Si Si O O Si O O O Si O Si O O O O O O O Si O O O Si O Si O O Si Si O O Si O Si O O Si Si O O O Si O Si O O Si O Si Hf Hf Hf Hf Hf O O O O Hf O O Hf O Hf Hf Hf O O O O Hf O Hf O O O O O O O O O O O O O O O Hf Hf O Hf O Hf O O O Hf O Hf O O O O Hf O Hf O Hf Hf Hf O O O O O O O O O Hf Ac Ac O O O O O O O Ge O O O O Ge O Ac Ge Ac O Ge O", "tags": "1110111100111110000111101000101100000110110110000100000100101100011000012121212121222121221112221112222122112112122122121111221111112122122122111111111111111111111111", "positions_angstrom": [[4.912, 2.191, 14.691], [2.445, 8.015, 12.574], [2.315, 4.599, 9.695], [6.349, 4.383, 5.493], [7.04, 8.892, 9.115], [3.135, 7.072, 11.471], [2.044, 4.255, 11.246], [4.743, 7.128, 11.214], [3.03, 7.819, 5.845], [0.044, 4.913, 8.223], [10.13, 0.264, 9.716], [8.308, 3.739, 11.806], [8.248, 9.68, 11.561], [6.095, 4.92, 11.21], [2.041, 8.755, 13.949], [4.617, 9.996, 6.014], [5.6, 1.878, 5.499], [1.66, 4.864, 8.28], [2.139, 3.711, 7.247], [2.435, 7.722, 10.141], [7.449, 7.234, 11.1], [6.806, 3.464, 11.217], [2.498, 9.028, 9.188], [7.954, 4.515, 5.757], [6.11, 6.434, 10.629], [3.749, 8.804, 8.194], [10.024, 2.492, 7.179], [2.183, 3.877, 5.626], [6.577, 2.881, 9.696], [4.959, 3.397, 7.572], [0.511, 8.42, 14.49], [9.822, 3.445, 12.33], [3.728, 3.622, 5.197], [8.817, 10.15, 5.893], [9.662, 0.844, 5.162], [1.021, 2.878, 5.031], [1.15, 9.013, 8.192], [10.085, 3.437, 13.888], [6.216, 6.455, 8.992], [2.187, 6.271, 7.684], [0.449, 4.354, 11.561], [2.685, 1.619, 10.221], [5.723, 0.973, 7.972], [9.5, 8.377, 9.607], [2.606, 10.453, 10.09], [6.803, 7.678, 8.044], [1.872, 5.429, 5.218], [10.202, 9.527, 8.676], [5.679, 7.827, 6.875], [2.572, 2.692, 11.537], [5.149, 3.364, 5.945], [10.038, 2.383, 5.551], [9.385, 9.998, 7.394], [8.171, 4.303, 7.373], [5.798, 0.552, 6.39], [4.067, 2.064, 9.602], [9.48, 3.697, 8.121], [8.848, 3.365, 5.011], [10.174, 1.914, 11.677], [4.233, 8.568, 6.68], [8.061, 8.604, 10.41], [9.292, 2.902, 9.502], [7.244, 10.468, 6.01], [8.555, 5.945, 5.241], [9.135, 7.288, 5.96], [1.314, 2.11, 9.481], [5.383, 2.354, 8.736], [8.223, 7.359, 7.319], [0.26, 7.228, 6.138], [1.817, 6.752, 6.173], [8.934, 8.699, 5.158], [10.332, 1.795, 10.039], [0.454, 1.373, 23.577], [4.818, 4.813, 19.821], [3.048, 3.124, 22.492], [9.819, 8.512, 19.871], [8.297, 6.623, 22.469], [5.877, 3.1, 20.134], [1.932, 4.872, 22.196], [9.212, 6.868, 16.126], [7.177, 4.874, 22.184], [2.008, 3.137, 18.698], [4.419, 3.128, 23.966], [6.861, 10.118, 24.002], [5.713, 1.372, 23.588], [1.374, 6.68, 16.619], [3.049, 6.625, 22.489], [7.284, 3.081, 18.486], [8.295, 10.123, 22.468], [1.606, 3.121, 24.013], [8.734, 4.641, 18.18], [0.962, 8.164, 18.718], [5.814, 6.578, 19.94], [5.714, 4.873, 23.586], [9.664, 3.123, 23.944], [0.458, 4.871, 23.579], [3.325, 3.112, 20.348], [0.54, 10.161, 20.217], [8.039, 2.898, 16.411], [4.459, 1.38, 22.007], [4.459, 8.374, 22.005], [6.862, 6.624, 24.0], [1.604, 6.624, 24.006], [3.326, 10.023, 20.239], [7.178, 8.373, 22.181], [9.706, 1.377, 21.987], [8.641, 1.321, 18.329], [8.487, 3.096, 20.286], [9.706, 8.377, 21.989], [5.846, 10.203, 20.216], [3.288, 1.416, 18.347], [5.715, 8.371, 23.584], [0.095, 8.181, 16.535], [6.862, 3.124, 24.002], [0.458, 8.374, 23.576], [3.207, 6.733, 20.299], [3.047, 10.126, 22.488], [4.418, 10.126, 23.96], [3.158, 8.083, 14.917], [1.603, 10.124, 24.01], [1.96, 10.231, 18.772], [5.582, 8.076, 15.834], [4.72, 1.414, 19.863], [6.191, 8.631, 18.368], [9.665, 6.624, 23.943], [4.418, 6.625, 23.965], [0.84, 5.138, 18.803], [4.853, 8.338, 19.898], [1.651, 3.314, 16.699], [2.27, 6.47, 18.456], [0.521, 3.091, 20.12], [9.738, 4.749, 19.899], [8.295, 3.124, 22.469], [9.93, 1.381, 19.871], [1.93, 1.376, 22.194], [9.706, 4.872, 21.991], [8.993, 8.812, 18.047], [1.933, 8.377, 22.196], [4.456, 4.878, 22.006], [8.51, 10.098, 20.327], [9.662, 10.129, 23.942], [7.177, 1.373, 22.191], [0.839, 1.336, 18.382], [7.258, 10.263, 18.662], [9.8, 10.37, 13.186], [-0.282, 4.594, 16.058], [3.388, 4.798, 18.357], [3.702, 8.007, 18.042], [2.041, 9.631, 16.776], [1.979, 10.361, 13.748], [2.777, 5.528, 11.938], [9.906, 0.462, 15.596], [6.094, 2.333, 12.132], [3.698, 8.721, 16.426], [4.482, 10.315, 16.235], [6.074, 1.392, 18.295], [7.879, 1.453, 14.112], [5.911, 10.255, 13.753], [5.955, 9.724, 15.412], [6.038, 4.607, 18.111], [7.165, 6.67, 17.544], [8.412, 1.299, 15.867], [2.757, 1.507, 15.509], [8.965, 6.66, 20.216], [6.138, 1.56, 13.691], [7.307, 10.398, 16.353]]}, "run_times": ["melt and quench of 2 cells with the learned potential PET-MAD, 64 runs (166 atoms): 2,563 to 6,130 s each on 4 vCPUs (AMD EPYC, Intel Xeon).", "r²SCAN relaxation, 128 runs (166 atoms): 280 to 3,673 s each on 16 vCPUs (AMD EPYC, Intel Xeon).", "HSE06 single point, 4 runs (166 atoms): 729 to 1,142 s each on 16 vCPUs (AMD EPYC)."]}